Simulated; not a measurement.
{"subject": "A step of wet etching: the Si–H bond of SiH(SiH₃)₂–H, attacked in water by HF with HCl, with 3 further water molecules", "context": "The cluster is a free molecule that stands for one site of silicon, with no lattice to hold it. The etchant is met in HF–HCl cleans. Clusters and etchants are crossed systematically, so this needn't be a workable etch, and one step's rate isn't a film's etch rate.", "cluster_smiles": "[SiH3][SiH:1]([SiH3])[H:2]", "etchant_smiles": "[FH:3].Cl", "numbered_atoms": "1 is the centre, 2 leaves it, and 3 or an atom like it attacks. Protons on N, O, S and halogens are free to move, so the names are of the starting forms.", "total_charge": 0, "method": {"search": "A learned potential (OrbMol-v2), with a correction for the solvent that we fitted to DFT, searched at random for the complexes, intermediates and saddles, with protons passing directly or by way of the other molecules. It kept only paths on which the named etchant breaks the named bond, though a water may bind the centre too, and which leave the cluster's other bonds whole. So an attack by another of the molecules, on another bond or on a capping group may be faster. Most of that search ran on a quicker network that we taught to copy the potential, which then refined the lowest. All structures are closed shells, so no path by way of radicals, or of the solid's own electrons and holes, was searched.", "structures_and_vibrations": "B3LYP-D4 in PySCF, in a C-PCM continuum of water with SMD's radii (but at least 2 Å for metals), then converged the lowest candidates, followed each saddle downhill to both its ends by relaxations in short steps, and gave the vibrations, by differences of its forces. Its basis is def2-SVP on H to F, and def2-TZVP on heavier atoms without the main groups' f functions, with diffuse functions on N, chalcogens and halogens. Every structure, vibration and energy here is from DFT or beyond. ", "energies": "Final energies are single points by PySCF, in the def2-TZVPD basis with density fitting, in SMD's continuum of water at 25 °C, with SMD18's radii for Br and I and at least 2 Å for each metal. Elements past Kr have def2's scalar-relativistic core potentials, and there is no other relativity, no spin–orbit coupling and no counterpoise correction. The second continuum is C-PCM, with 1.2 times the van der Waals radii (1.32 Å for H, and at least 2.4 Å for metals) and no surface tensions. The values in a vacuum are on the same structures. There most ions with two or more negative charges don't bind their last electrons, which only the basis holds in. CCSD(T) is a composite estimate of its basis limit in a vacuum, with ωB97M-V's solvation energy added: Hartree–Fock in quadruple zeta, MP2's correlation extrapolated from triple and quadruple zeta (both by PySCF), and Psi4's DLPNO-CCSD(T) less its local MP2 in triple zeta, with its normal cut-offs, but for a tight one on pairs and looser ones on triples. The bases are jun-cc-pV(n+d)Z for H, B to F and Al to Cl, cc-pwCVnZ for the d block, and aug-cc-pwCVnZ less its highest diffuse shell for the heavier p block, with core potentials from Cu on. The d block's outer cores and the heavier p block's d shells are correlated, and other cores are frozen. On 14 small reactions of ours, the local approximation was 0.014 eV (0.6% of their mean size) from canonical CCSD(T) on average, and at most 0.04 eV (3%), and bound every complex a little too weakly.", "charges_and_bond_orders": "Charges, Wiberg's bond orders (both in intrinsic atomic orbitals) and frontier levels are ωB97M-V's in SMD. Atoms are numbered by their lines in that point's own structure, and angles are in degrees.", "free_energies": "A free energy adds to each method's energy the zero-point and thermal terms of a rigid rotor and harmonic oscillator, with Grimme's free-rotor entropy for soft modes, at 1 mol/L. Each state is the lowest arrangement that was found for it, with no symmetry number or entropy of conformers, so values are for one bond. Changes of conformer and of hydrogen bonds, the moves of protons away from an intermediate's centre or within the reactants' and products' complexes, and a metal's uptake of water are all taken to be fast.", "barriers_and_rates": "The barrier is the largest rise in free energy along the path, from the separate reactants, their complex, or any intermediate that is reached before that rise's top. B3LYP-D4, with estimated thermal terms, judges which minima off the path are so reached. But where such a minimum seemed deep enough to raise the barrier, and its way in lay within about 30 kJ/mol of that top, ωB97M-V at 25 °C settles it for all methods. Every method's barrier is along the path that is lowest by ωB97M-V, which needn't be its own lowest. Rates are Eyring's, with no tunnelling or recrossing. The continuum is that of pure water at 25 °C at every temperature, which is a rough stand-in for a hot or concentrated bath, and its own entropy is counted in the energy. Bringing molecules together costs a gas's entropy here, so a barrier from the separate reactants probably grows too fast with temperature, by roughly 15 kJ/mol in 100 K, and these rates give no reliable activation energy."}, "known_errors": "These calculations missed their check against measurements, in every method. On 31 measured rates of molecules in water, ωB97M-V's barriers are 13 kJ/mol (17%) off on average, which is over a hundredfold in rate. It orders 49 of 53 clearly different pairs of molecules' rates rightly, but its differences are about as far off as the measured ones are large. Against 19 etch rates of Si, Ge and their compounds, each taken as one site's barrier, it's 27 kJ/mol (30%) off, and orders only 16 of 21 clear pairs rightly, so it doesn't predict selectivities. Its 22 activation energies are 30 kJ/mol (51%) too low on average. No molecule tested an oxidation, fluoride's attack on Si, or any bond of Si or Ge but Si–O, and nothing tested HfO₂, ZrO₂, a low-k film or any III–V compound but AlN. For Si–Si and Si–H bonds, ωB97M-V's barriers are 4 kJ/mol (5%) off on average against five etch rates of silicon, in baths with no oxidant. In our own tests, three new searches in place of the one, with an earlier and less thorough way of following them up, moved 102 barriers by 4 kJ/mol (6%) on average, 13 of them by over 10, and by at most 26. Converging and vibrating the structures again in a triple-zeta basis on every atom moved 21 smaller cases' barriers by 1.2 kJ/mol (1.4%) on average, and by at most 4. The forces leave out the grid's response. Adding it, on a finer grid, moved 34 structures' free energies by 0.3 kJ/mol on average (0.4% of a typical barrier), and by at most 3.", "separate_reactants": {"about": "The zero of every level is the cluster alone at 1 mol/L, and the etchant together with its waters at 1 mol/L, each in the continuum. That leaves out the coming together of Cl⁻, H₃O⁺ and HF from a dilute bath, whose free energy is +45 kJ/mol by ωB97M-V at 1 mol/L, from three waters round each.", "cluster": {"centre": "Si2", "centre's_charge": 0.2, "centre's_neighbours": [{"atoms": "Si2–H7", "group": "H, which leaves", "length_ang": 1.489, "bond_order": 0.96, "charge": -0.11}, {"atoms": "Si2–Si1", "group": "SiH₃", "length_ang": 2.347, "bond_order": 1.01, "charge": 0.4, "angle_from_the_leaving_atom": 110}, {"atoms": "Si2–Si3", "group": "SiH₃", "length_ang": 2.348, "bond_order": 1.01, "charge": 0.4, "angle_from_the_leaving_atom": 110}, {"atoms": "Si2–H8", "group": "H", "length_ang": 1.489, "bond_order": 0.96, "charge": -0.11, "angle_from_the_leaving_atom": 108}], "highest_filled_eV": -9.796, "lowest_empty_eV": 1.121}, "etchant_with_its_waters": {"molecules": "Cl⁻ + HF + H₃O⁺ + 2 H₂O", "highest_filled_eV": -9.801, "imaginary_modes_counted_as_real_per_cm": ["38i"]}}, "mechanism": "direct: no adduct of the new group was found to lie on the path", "lowest_path_found": [{"point": "the reactants' complex", "molecules": "Si₃H₈ + HF + Cl⁻ + H₃O⁺ + 2 H₂O", "free_energy_at_25_C_kJ_per_mol": {"ωB97M-V": 28.7, "PBE0-D3(BJ)": 29.9, "r²SCAN-D4": 30.7, "LC-ωPBE-D3(BJ)": 27.8, "CCSD(T)": 32.4, "ωB97M-V in C-PCM": 35.2}, "energy_without_thermal_terms_by_ωB97M-V_kJ_per_mol": -23.1, "centre": "Si2", "centre's_charge": 0.19, "centre's_neighbours": [{"atoms": "Si2–H4", "group": "H, which leaves", "length_ang": 1.493, "bond_order": 0.95, "charge": -0.12}, {"atoms": "Si2–Si1", "group": "SiH₃", "length_ang": 2.352, "bond_order": 1.0, "charge": 0.4, "angle_from_the_leaving_atom": 108}, {"atoms": "Si2–Si3", "group": "SiH₃", "length_ang": 2.346, "bond_order": 1.01, "charge": 0.4, "angle_from_the_leaving_atom": 107}, {"atoms": "Si2–H13", "group": "H", "length_ang": 1.482, "bond_order": 0.96, "charge": -0.12, "angle_from_the_leaving_atom": 107}]}, {"point": "saddle 1", "what": "Between the two ends of its descents, Si2–F5 forms, Si2–H4 breaks, H20 moves from F5 to O7, H21 moves from O8 to H4 and H24 moves from O7 to O9.", "unstable_mode_per_cm": "879i", "that_mode_mostly_changes": ["H4–H21", "O8–H21"], "free_energy_at_25_C_kJ_per_mol": {"ωB97M-V": 95.9, "PBE0-D3(BJ)": 93.5, "r²SCAN-D4": 86.2, "LC-ωPBE-D3(BJ)": 98.5, "CCSD(T)": 106.3, "ωB97M-V in C-PCM": 104.6}, "energy_without_thermal_terms_by_ωB97M-V_kJ_per_mol": 46.9, "centre": "Si2", "centre's_charge": 0.51, "centre's_neighbours": [{"atoms": "Si2–H4", "group": "H, which leaves", "length_ang": 1.721, "bond_order": 0.43, "charge": -0.26}, {"atoms": "Si2–Si1", "group": "SiH₃", "length_ang": 2.341, "bond_order": 0.97, "charge": 0.39, "angle_from_the_leaving_atom": 82}, {"atoms": "Si2–Si3", "group": "SiH₃", "length_ang": 2.343, "bond_order": 0.98, "charge": 0.36, "angle_from_the_leaving_atom": 84}, {"atoms": "Si2–F5", "group": "F", "length_ang": 1.809, "bond_order": 0.36, "charge": -0.62, "hydrogen_bonds_accepted": 1, "angle_from_the_leaving_atom": 179}, {"atoms": "Si2–H13", "group": "H", "length_ang": 1.483, "bond_order": 0.92, "charge": -0.15, "angle_from_the_leaving_atom": 88}], "other_changing_bonds": [{"atoms": "H4–H21", "length_ang": 1.062, "bond_order": 0.32}, {"atoms": "O7–H24", "length_ang": 1.097, "bond_order": 0.54}, {"atoms": "O8–H21", "length_ang": 1.171, "bond_order": 0.47}, {"atoms": "O9–H24", "length_ang": 1.356, "bond_order": 0.29}], "other_imaginary_modes_counted_as_real_per_cm": ["19i"]}, {"point": "the products' complex", "molecules": "Si₃H₇F + Cl⁻ + H₃O⁺ + H₂ + 2 H₂O", "free_energy_at_25_C_kJ_per_mol": {"ωB97M-V": -46.2, "PBE0-D3(BJ)": -28.1, "r²SCAN-D4": -35.5, "LC-ωPBE-D3(BJ)": -37.8, "CCSD(T)": -42.3, "ωB97M-V in C-PCM": -39.3}, "energy_without_thermal_terms_by_ωB97M-V_kJ_per_mol": -88.8, "centre": "Si2", "centre's_charge": 0.69, "centre's_neighbours": [{"atoms": "Si2–H4", "group": "H₂, which leaves", "length_ang": 3.512, "bond_order": 0, "charge": 0.0}, {"atoms": "Si2–Si1", "group": "SiH₃", "length_ang": 2.348, "bond_order": 0.97, "charge": 0.37}, {"atoms": "Si2–Si3", "group": "SiH₃", "length_ang": 2.349, "bond_order": 0.97, "charge": 0.37}, {"atoms": "Si2–F5", "group": "F", "length_ang": 1.672, "bond_order": 0.54, "charge": -0.62, "hydrogen_bonds_accepted": 0}, {"atoms": "Si2–H13", "group": "H", "length_ang": 1.479, "bond_order": 0.92, "charge": -0.15}]}], "barrier": {"at_25_C_kJ_per_mol": {"ωB97M-V": 95.9, "PBE0-D3(BJ)": 93.5, "r²SCAN-D4": 86.2, "LC-ωPBE-D3(BJ)": 98.5, "CCSD(T)": 106.3, "ωB97M-V in C-PCM": 104.6}, "range_over_the_methods_kJ_per_mol": 20.1, "that_range_as_percent_of_ωB97M-V's_barrier": 21, "by_ωB97M-V_it_runs": "from the separate reactants to saddle 1", "its_parts_by_ωB97M-V_kJ_per_mol": {"energy_in_a_vacuum": 50.1, "the_continuum": -3.2, "zero_point_energy": -0.5, "thermal_enthalpy": 1.7, "minus_T_times_entropy": 47.8}, "the_same_rise_by_the_structures'_B3LYP-D4_kJ_per_mol": 108.9}, "rates": [{"celsius": 25, "barrier_by_ωB97M-V_kJ_per_mol": 95.9, "log10_of_the_rate_per_second_with_1_mol_per_L_of_etchant_with_its_parts_together": {"ωB97M-V": -4.0, "PBE0-D3(BJ)": -3.6, "r²SCAN-D4": -2.3, "LC-ωPBE-D3(BJ)": -4.5, "CCSD(T)": -5.8, "ωB97M-V in C-PCM": -5.5}}, {"celsius": 80, "barrier_by_ωB97M-V_kJ_per_mol": 105.3, "log10_of_the_rate_per_second_with_1_mol_per_L_of_etchant_with_its_parts_together": {"ωB97M-V": -2.7, "PBE0-D3(BJ)": -2.3, "r²SCAN-D4": -1.3, "LC-ωPBE-D3(BJ)": -3.1, "CCSD(T)": -4.2, "ωB97M-V in C-PCM": -4.0}}], "net_reaction": {"about": "That bond's reaction with the neutral reagent, between separate molecules in the continuum with no explicit water, each at 1 mol/L but for water, which is pure. Against eight measured equilibria, ωB97M-V's net reactions are 28 kJ/mol (109%) too favourable for the four in which HF replaces a borate's OH, and 6 (47%) off on average for the rest. Against the NBS tables (Wagman et al., J. Phys. Chem. Ref. Data 11, Suppl. 2, 1982), ωB97M-V in SMD hydrates a lone HF 14 kJ/mol (43%) too weakly, and a water 4 kJ/mol (16%) too strongly, which by itself makes the side with HF too high.", "smiles": "F + [SiH3][SiH2][SiH3] >> F[SiH]([SiH3])[SiH3] + [H][H]", "free_energy_at_25_C_kJ_per_mol": {"ωB97M-V": -73.3, "PBE0-D3(BJ)": -63.7, "r²SCAN-D4": -78.0, "LC-ωPBE-D3(BJ)": -67.9, "CCSD(T)": -70.8, "ωB97M-V in C-PCM": -77.9}, "energy_without_thermal_terms_by_ωB97M-V_kJ_per_mol": -69.1}, "other_saddles_or_held_points": {"about": "These are the structures' own B3LYP-D4 energies, with no thermal terms, above the reactants' complex. None is on the paths above.", "list": [{"between": ["the products' complex", "a side reaction's product"], "is_a_saddle": false, "energy_kJ_per_mol": -8.7, "changing_bonds_ang": ["Si–Cl 4.53"]}]}, "starts_in_the_search": 9924, "series": ["Si–H, with H or SiH₃ on the centre, in which what changes is the number of SiH₃ groups on the centre", "MH–H with two M′H₃ groups, in which what changes is the elements M and M′", "SiH(SiH₃)₂–H with each etchant"], "structures_ang": {"the separate cluster": ["Si 0.111 -1.782 0.814", "Si -0.860 0.305 0.353", "Si 0.521 1.559 -1.073", "H 0.327 -2.533 -0.451", "H 1.427 -1.596 1.481", "H -0.759 -2.597 1.703", "H -2.189 0.105 -0.289", "H -1.071 1.049 1.626", "H -0.070 2.893 -1.359", "H 0.709 0.839 -2.360", "H 1.854 1.757 -0.445"], "the reactants' complex": ["Si 1.341 -2.754 0.359", "Si -0.551 -1.608 -0.439", "Si -0.323 -0.993 -2.692", "H -1.728 -2.522 -0.350", "F -1.204 1.772 2.613", "Cl 2.285 0.762 0.122", "O -1.951 2.214 0.219", "O 0.841 0.597 2.767", "O 0.047 2.338 -1.180", "H 1.039 -4.213 0.418", "H 1.699 -2.316 1.733", "H 2.515 -2.579 -0.531", "H -0.857 -0.428 0.405", "H -1.445 -0.116 -3.125", "H 0.956 -0.288 -2.951", "H -0.353 -2.221 -3.534", "H -0.274 1.219 2.678", "H -1.038 2.270 -0.413", "H -2.483 1.455 -0.080", "H -1.673 2.023 1.172", "H 0.680 -0.347 2.936", "H 1.328 0.637 1.889", "H 0.804 1.838 -0.755", "H 0.345 3.259 -1.263"], "saddle 1": ["Si -2.450 -0.362 -2.406", "Si -0.753 0.002 -0.836", "Si -1.309 0.051 1.439", "H -0.877 -1.705 -0.653", "F -0.627 1.793 -1.053", "Cl 3.091 -1.395 1.047", "O 1.340 2.968 0.048", "O 0.851 -2.990 -0.064", "O 2.301 1.484 1.746", "H -1.953 -1.232 -3.508", "H -3.580 -1.075 -1.749", "H -2.991 0.883 -3.020", "H 0.662 -0.193 -1.235", "H -2.648 -0.575 1.626", "H -0.334 -0.739 2.239", "H -1.364 1.423 2.016", "H 2.492 0.541 1.483", "H 1.602 -2.426 0.338", "H 2.018 3.167 -0.623", "H 0.561 2.529 -0.423", "H -0.038 -2.292 -0.371", "H 0.520 -3.568 0.648", "H 1.725 1.436 2.527", "H 1.762 2.275 0.784"], "the products' complex": ["Si 0.124 2.503 1.252", "Si 1.087 1.033 -0.306", "Si 0.724 1.556 -2.567", "H 1.417 -0.529 2.822", "F 2.734 1.222 -0.093", "Cl -1.887 0.626 -0.664", "O -1.443 -1.272 1.774", "O -1.040 -2.106 -1.873", "O -0.503 -3.121 0.362", "H -0.670 3.554 0.565", "H -0.740 1.806 2.237", "H 1.208 3.190 2.013", "H 0.901 -0.400 0.010", "H 0.193 0.395 -3.327", "H -0.205 2.704 -2.716", "H 2.020 1.945 -3.197", "H -0.764 -0.873 2.343", "H 1.129 -0.169 3.428", "H -0.669 -2.746 -0.608", "H -1.631 -0.590 1.080", "H -1.325 -1.197 -1.596", "H -0.266 -1.967 -2.443", "H -0.856 -2.369 1.015", "H 0.460 -3.197 0.490"]}, "run_times": ["search by a learned potential (OrbMol-v2) plus a model of solvation (24 atoms): 530 s on 32 vCPUs (AMD EPYC).", "convergence of saddles, with the descents to their ends, by B3LYP-D4 in C-PCM water, in PySCF, 3 runs (24 atoms): 534 to 1,217 s each on 8 vCPUs (AMD EPYC).", "relaxation of the lowest candidates by B3LYP-D4 in C-PCM water, in PySCF, 2 runs (24 atoms): 355 to 455 s each on 8 vCPUs (AMD EPYC).", "vibrations by B3LYP-D4 in C-PCM water, in PySCF, 4 runs (24 atoms): 487 to 706 s each on 16 vCPUs (AMD EPYC, Intel Xeon).", "def2-TZVPD single points in PySCF, in four functionals in SMD water, and in ωB97M-V also in C-PCM and a vacuum, 9 runs (2 to 24 atoms): 5 to 517 s each on 4 vCPUs (AMD EPYC).", "search by a learned potential (OrbMol-v2) plus a model of solvation, 3 runs (11 to 13 atoms): 21 to 255 s each on 16 vCPUs (AMD EPYC, Intel Xeon).", "relaxation of the lowest candidates by B3LYP-D4 in C-PCM water, in PySCF, 5 runs (2 to 13 atoms): 12 to 258 s each on 4 vCPUs (AMD EPYC).", "vibrations by B3LYP-D4 in C-PCM water, in PySCF, 5 runs (2 to 13 atoms): 4 to 182 s each on 4 vCPUs (AMD EPYC).", "search by a learned potential (OrbMol-v2) plus a model of solvation, 2 runs (2 atoms): 11 to 13 s each on 4 vCPUs (AMD EPYC)."]}